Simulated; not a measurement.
{"formula": "Y2Hf2N3", "space_group": "C2/m", "property": "relaxed structure and formation energy", "method": {"name": "r²SCAN", "program": "dft", "known_error": "On compounds other than oxides and halides in our tests, it missed measured formation enthalpies by 0.06 eV per atom and volumes by 1.6% on average. Its competing phases and elements may have used any of our builds. Put on one zero, their energies agreed within 0.13 meV per atom in nine of ten, but about one magnetic run in fifty ended in another state."}, "notes": ["A learned potential took the relaxation's first steps, and DFT finished it. No distortion of lower symmetry was looked for, except any that an order of spins or orbitals brings, so the crystal may be unstable against one.", "The values with spin–orbit coupling rest on a further run, with no atom moved. All the others leave it out.", "The hull is built from a list of measured and predicted phases of these elements, in the same method. Most of those were relaxed by a learned potential and then loosely by DFT, which in a few left the potential's cell as it was.", "In our tests the cohesive energies of 22 transition metals missed by 0.4 eV per atom on average, and a compound carries its elements' errors in proportion.", "The states at the Fermi level are averaged over about 0.1 eV.", "A label such as N1 counts that element's sites, in the structure's order.", "The formation energy is relative to hcp Y (ferromagnetic in r²SCAN, unlike the real metal; the moments lower that metal by about 40 meV per Y atom), hcp Hf and N₂ molecules.", "Our list of phases has no other structure of this formula, so none was compared."], "structure": {"cell": {"a": 11.476, "b": 3.37, "c": 5.707, "beta": 106.08}, "sites": [["Y", "4i", 0.3819, 0, 0.1521], ["Hf", "4i", 0.1407, 0, 0.348], ["N", "2a", 0, 0, 0], ["N", "4i", 0.2521, 0, 0.7378]], "relaxed_in": "r²SCAN", "before_relaxation": {"source": "a calculated one from the Alexandria database", "space_group": "C2/m", "cell": {"a": 11.501, "b": 3.381, "c": 5.737, "beta": 105.98}, "sites": [["Y", "4i", 0.3812, 0, 0.1495], ["Hf", "4i", 0.1406, 0, 0.3481], ["N", "2a", 0, 0, 0], ["N", "4i", 0.2522, 0, 0.736]]}}, "values": {"formation_energy_eV_per_atom": -1.67, "energy_above_hull_meV_per_atom": 45, "cohesive_energy_eV_per_atom": 6.72, "band_gap_eV": 0.0, "states_at_fermi_level_per_eV_per_atom": 0.29, "unenhanced_sommerfeld_coefficient_mJ_per_K2_per_mol_of_atoms": 0.69, "density_g_per_cm3": 9.03, "volume_Å3_per_atom": 15.14, "magnetic_order": "none", "formation_energy_with_spin_orbit_eV_per_atom": -1.67, "band_gap_with_spin_orbit_eV": 0.0, "states_at_fermi_level_with_spin_orbit_per_eV_per_atom": 0.29, "dimensions_of_bonding": 3, "is_polar": false, "nearest_neighbours_Å": {"Hf–N": 2.18, "Y–N": 2.42}, "neighbours": {"Y": "5 N (1 at 2.42, 2 at 2.47 and 2 at 2.48 Å), 7 Hf (3 at 3.26, 2 at 3.33 and 2 at 3.38 Å) and 5 Y (2 at 3.37, 2 at 3.48 and 1 at 3.60 Å)", "Hf": "4 N (1 at 2.18, 2 at 2.22 and 1 at 2.24 Å), 4 Hf (2 at 3.12 and 2 at 3.37 Å) and 7 Y (3 at 3.26, 2 at 3.33 and 2 at 3.38 Å)", "N1": "2 Hf at 2.18 Å (180° apart) and 4 Y at 2.47 Å", "N2": "3 Hf (2 at 2.22 and 1 at 2.24 Å) and 3 Y (1 at 2.42 and 2 at 2.48 Å)"}, "lowest_mixture_of_other_formulas": [{"formula": "Y5HfN6", "space_group": "C2/m", "share_of_atoms": 0.686, "formation_energy_eV_per_atom": -1.98, "structure_is_from": "Alexandria"}, {"formula": "Hf3N", "space_group": "P6_322", "share_of_atoms": 0.267, "formation_energy_eV_per_atom": -1.051, "structure_is_from": "Alexandria"}, {"formula": "Hf3N2", "space_group": "R-3m", "share_of_atoms": 0.048, "formation_energy_eV_per_atom": -1.608, "structure_is_from": "the Materials Project"}], "energy_above_that_mixture_meV_per_atom": 45}, "notes_on_the_results": {"notes": ["Through its 5 N, Y shares edges with 5 Y and 3 Hf, and corners with 2 Y (Y–N–Y 180°) and 7 Hf. Through its 4 N, Hf shares edges with 3 Y and 2 Hf, and corners with 7 Y and 3 Hf (Hf–N–Hf 99 to 180°).", "No lower state came from starting with parallel or opposed spins."]}, "run_times": {"relaxation_and_ground_state": ["The learned potential PET-MAD, first guess at the structure, which DFT may not use (7 atoms): 10 s on 4 vCPUs (Intel Xeon).", "r²SCAN single point, 6 runs (7 atoms): from 6 s (288 k-points, light settings) to 25 s (288 k-points, spin-polarised, light settings) on 4 vCPUs (AMD EPYC), summing to 80 s.", "r²SCAN single point, 5 runs: from 10 s (7 atoms, 972 k-points) to 12 s (14 atoms, 144 k-points, spin-polarised, light settings) on 16 vCPUs (AMD EPYC), summing to 56 s.", "r²SCAN relaxation (7 atoms, 392 k-points, 6 steps): 12 s on 16 vCPUs (AMD EPYC).", "r²SCAN single point with band energies (7 atoms, 432 k-points, bands at 516 k-points): 10 s on 16 vCPUs (AMD EPYC).", "r²SCAN single point with density of states (7 atoms, 225 k-points, 1,800-point k-mesh for the density of states): 5 s on 16 vCPUs (AMD EPYC).", "r²SCAN+SOC single point with density of states (7 atoms, 225 k-points, 1,800-point k-mesh for the density of states): 22 s on 16 vCPUs (AMD EPYC).", "Together these used 34 vCPU-minutes."]}}